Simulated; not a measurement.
{"formula": "Na4CuTeO6", "space_group": "C2/c", "property": "magnetic ground state among collinear orders", "method": {"name": "r²SCAN", "program": "dft", "known_error": "On insulators without a U in our tests, it told rightly whether a magnet has a net moment or is an antiferromagnet in 124 of 135, missed measured ordered moments by 0.4 μB on average, and gave an order to 9 of 22 that really have none. Its competing phases and elements may have used any of our builds. Put on one zero, their energies agreed within 0.13 meV per atom in nine of ten, but about one magnetic run in fifty ended in another state."}, "notes": ["The moments are spins alone, and a site's is that within a sphere whose radius is about 0.4 of its atom's shortest bond.", "A label such as O1 counts that element's sites, in the structure's order.", "The values with spin–orbit coupling rest on a further run, with no atom moved and the spins started along c. All the others leave it out."], "caution": "Some of these results are doubtful; see the notes after them.", "structure": {"cell": {"a": 5.649, "b": 9.914, "c": 10.456, "beta": 104.81}, "sites": [["Na", "4e", 0, 0.2233, 0.25], ["Na", "4e", 0, 0.5633, 0.25], ["Na", "8f", 0.2432, 0.413, 0.5009], ["Cu", "4c", 0.25, 0.25, 0], ["Te", "4e", 0, 0.8944, 0.25], ["O", "8f", 0.0736, 0.2467, 0.6296], ["O", "8f", 0.1077, 0.029, 0.1501], ["O", "8f", 0.1713, 0.3794, 0.1261]], "relaxed_in": "r²SCAN", "starting_structure": "a calculated one from the Open Quantum Materials Database"}, "values": {"magnetic_order": "ferromagnetic", "kind_of_order_is_decided_in_this_method": false, "net_moment_μB_per_formula_unit": 1.0, "magnetisation_T": 0.082, "site_moments_μB": {"Cu": 0.64, "O1": 0.09, "O3": 0.09}, "with_spin_orbit": {"sizes_of_spin_moments_μB": {"Cu": 0.64}, "net_spin_moment_μB_per_formula_unit": 1.0}, "without_it_on_the_same_k_points": {"sizes_of_spin_moments_μB": {"Cu": 0.64}, "net_spin_moment_μB_per_formula_unit": 1.0}, "list_of_orders": [{"order": "spins opposed in all of the Cu–Cu pairs at 5.27 Å and all at 5.71 Å", "energy_meV_per_magnetic_atom": -0.4}, {"order": "spins opposed in all of the Cu–Cu pairs at 5.27 Å and none at 5.71 Å", "energy_meV_per_magnetic_atom": -0.2}, {"order": "spins opposed in half of the Cu–Cu pairs at 5.27 Å and half at 5.71 Å", "energy_meV_per_magnetic_atom": -0.2}, {"order": "spins opposed in half of the Cu–Cu pairs at 5.27 Å and all at 5.71 Å", "energy_meV_per_magnetic_atom": -0.2}, {"order": "parallel spins", "energy_meV_per_magnetic_atom": 0}]}, "ground_state": {"method": "r²SCAN", "program": "dft", "energy_above_hull_meV_per_atom": 0}, "notes_on_the_results": {"notes": ["By their coarse meshes of k-points, the list's energies can be several meV off.", "The lowest orders that were compared lie within 1 meV per magnetic atom of each other, so in this method the crystal would order only below about 10 K, if at all, unless other pairs of spins couple more strongly.", "The magnetic order is undecided, since the lowest states are too close to rank with confidence. One of them has opposed spins and no net moment, and the values are for another.", "No state is clearly lower than this one, of those found from ten collinear starts. The list's distances and energies, per Cu, are from rougher runs with fewer k-points, on the structure relaxed from parallel spins. With the full k-points, and relaxed only where that promised a gain, the best other state lies 0.4 meV per Cu lower. That is so slight that parallel spins are shown by convention. The gap depends on the order: in r²SCAN and on the same k-points, another state, with opposed spins and no net moment, has a gap that is 0.13 eV wider. The list leaves out further states, from −0.1 up.", "Without a U, the gap in r²SCAN of a compound with moments on an open d shell can be several times too narrow."]}}